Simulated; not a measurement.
{"formula": "TiCoC", "space_group": "P-62m", "property": "plasma frequency and Fermi velocity", "method": {"name": "r²SCAN", "program": "The DFT code and BoltzTraP2 26.3.1", "known_error": "In our tests on 28 metals, its plasma frequencies missed the measured ones by 13% in the median and were mostly too high, most of all in the magnets Fe and FeSn, at 1.7 and 2.6 times the measured."}, "notes": ["BoltzTraP2 interpolated the bands from 616 irreducible k-points. The sums over the Fermi surface are at 300 K, without spin–orbit coupling. The plasma frequency is Drude's, unscreened. All electrons are taken to have one mean free path λ, which isn't calculated. Correlations that make electrons heavier are left out.", "These are the figures of the magnetic order that is given, and can change much with that order.", "The remaining notes are on the crystal's structure and ground state.", "r²SCAN puts the magnetic metals Cr, Fe and Co too low in energy beside many of their compounds, so one that has been made can seem unstable, most of all where that element is among its competing phases.", "r²SCAN can give a metal moments that are too large, or that the real one lacks, and can choose the wrong order."], "values": {"plasma_frequency_eV": 2.14, "rms_fermi_velocity_1e5_m_per_s": 2.48, "resistivity_times_mean_free_path_1e-16_ohm_m2": 28.9, "lowest_plasma_frequency_eV": 1.97, "highest_plasma_frequency_eV": 2.44, "resistivity_times_mean_free_path_along_best_axis_1e-16_ohm_m2": 24.7, "resistivity_times_mean_free_path_along_worst_axis_1e-16_ohm_m2": 31.6}, "structure": {"cell": {"a": 5.669, "c": 3.096}, "sites": [["Ti", "3f", 0.4102, 0, 0], ["Co", "3g", 0.7527, 0, 0.5], ["C", "1a", 0, 0, 0], ["C", "2d", "1/3", "2/3", 0.5]], "relaxed_in": "r²SCAN", "starting_structure": "a guess, made by putting other elements into a known structure and scaling its cell"}, "ground_state": {"method": "r²SCAN", "program": "dft", "energy_above_hull_meV_per_atom": 220, "magnetic_order": "antiferromagnetic"}, "notes_on_the_results": {"notes": ["The plasma frequency is 1.97 eV in the ab plane and 2.44 along c, with a root mean square of 2.14. On their own k-mesh, these sums have 0.27 states per eV and atom at the Fermi level.", "The resistivity times λ is 31.6 × 10⁻¹⁶ Ω m² in the ab plane and 24.7 along c, with a harmonic mean of 28.9."]}, "run_times": {"this_property": ["r²SCAN single point with band energies, 8 runs (18 atoms, 648 k-points, spin-polarised): from 33 s (bands at 50 k-points) to 83 s (bands at 320 k-points) on 16 vCPUs (AMD EPYC), summing to 8.4 min.", "BoltzTraP2, band interpolation and Boltzmann transport, 4 runs (18 atoms, 12 bands): from 4 s (240 irreducible k-points) to 9 s (616 irreducible k-points) on 4 vCPUs (AMD EPYC), summing to 23 s.", "Together these used 2.3 vCPU-hours."]}}